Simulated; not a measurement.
{"formula": "Na3Ce2PaS6", "space_group": "C2/m", "property": "band gap", "method": {"name": "HSE06, without phonons or spin–orbit coupling", "program": "dft", "known_error": "In our tests HSE06 left no gap in two magnets that are measured to have one of about 1 eV or more."}, "notes": ["The calculation keeps the crystal's symmetry, so it could miss a gap that needs orbitals or charges to order, or atoms to pair.", "The remaining notes are on the crystal's structure and ground state.", "Few compounds of Pa have been made, so a missing competing phase is likelier than usual.", "r²SCAN leaves the 4f electron of trivalent Ce at the Fermi level, which can make an insulator a metal. A partly filled 4f shell has several states in r²SCAN, and a calculation can end in one that is up to 0.1 eV per atom above the lowest.", "A partly filled 5f shell has several states in r²SCAN, and a calculation can end in one that is up to 0.1 eV per atom above the lowest, with another gap and another ranking of the magnetic orders.", "r²SCAN puts the filled 5f levels of protactinium too high and the empty ones too low, which can close a gap, and then makes its magnetic order unreliable.", "r²SCAN can give a metal moments that are too large, or that the real one lacks, and can choose the wrong order."], "caution": "Some of these results are doubtful; see the notes after them.", "structure": {"cell": {"a": 7.137, "b": 12.375, "c": 7.058, "beta": 109.64}, "sites": [["Na", "2a", 0, 0, 0], ["Na", "4g", 0, 0.3328, 0], ["Ce", "4h", 0, 0.1653, 0.5], ["Pa", "2d", 0, 0.5, 0.5], ["S", "4i", 0.2571, 0, 0.7363], ["S", "8j", 0.2396, 0.3379, 0.7364]], "relaxed_in": "r²SCAN", "starting_structure": "a calculated one from the Alexandria database"}, "values": {"band_gap_eV": 0.0}, "ground_state": {"method": "r²SCAN", "program": "dft", "energy_above_hull_meV_per_atom": 32, "band_gap_eV": 0.0, "band_gap_with_spin_orbit_eV": 0.0, "magnetic_order": "ferromagnetic", "kind_of_order_is_decided_in_this_method": false}, "notes_on_the_results": {"notes": ["It isn't counted as a half-metal in HSE06: the minority spin has a gap of 3.63 eV, but the Fermi level lies at or beyond its upper edge.", "HSE06's state is the lower of two that were found with the d or f orbitals filled differently, by 7 meV per atom.", "The remaining notes are on the crystal's structure and ground state.", "The ground state's moments on protactinium are the spins alone, without the orbital moments that spin–orbit coupling brings. The real moments on protactinium, and their order, may be quite different, or they may vanish.", "The magnetic order is undecided, since the states that were compared may fill their orbitals differently.", "Spin–orbit coupling takes the ground state's density of states at the Fermi level from 0.50 to 0.72 per eV per atom. So large a change may come from a sharp peak, and is then unreliable."]}, "run_times": {"this_property": ["HSE06 single point with band energies (12 atoms, 4×4×4 k-mesh, bands at 11 k-points, spin-polarised): 58 min on 16 vCPUs (Intel Xeon).", "HSE06 single point with band energies (12 atoms, 4×4×4 k-mesh, bands at 11 k-points, spin-polarised): 6.9 min on 32 vCPUs (Intel Xeon).", "PBEsol+U single point, 3 runs (12 atoms, 8 k-points, spin-polarised): 8 to 88 s each on 4 vCPUs (AMD EPYC), summing to 1.8 min.", "PBEsol+U search for the lowest filling of the orbitals (12 atoms, 8 k-points, spin-polarised, light settings): 55 s on 4 vCPUs (AMD EPYC).", "Together these used 19 vCPU-hours."]}}